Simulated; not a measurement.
{"formula": "Sc12Ni6Te", "space_group": "Im-3", "property": "optical response and colour of a metal", "method": {"name": "r²SCAN", "program": "dft", "known_error": "In our tests on 21 metals, its reflectance near 633 nm missed the measured one by 4 percentage points in the median, but by 19 to 28 in copper, TiN and AuAl₂, and in an earlier test by 38 in VN."}, "notes": ["The spectrum is that of independent particles, without local fields or spin–orbit coupling. The free electrons' damping isn't calculated, but taken as 0.1 eV. The transitions between bands are smeared by 0.1 eV, and their lifetimes, which would smooth peaks and dips, are left out.", "A reflectance is a flat surface's at normal incidence, and the colour is that of its mirror reflection in daylight. They and ε are means over polarisations. The film is free-standing and has that mean ε, and the sunlight is AM1.5G. The sphere is far smaller than the wavelength, and a value for a range is a mean over photon energy. The dip is the lowest clear local minimum from 390 to 750 nm, and its place is only rough.", "The lowest plasmon is taken as the first energy at which ε₁ rises through zero with an ε₂ under 2, or under 5 if that zero is sharp. The strongest peak of energy loss can lie far higher. Over 8 eV ε₁ often grazes zero, so the plasmon can be many eV wide, and another zero could have counted. Its energy hasn't been tested against measurement."], "values": {"unscreened_plasma_energy_of_free_electrons_eV": 1.86, "lowest_plasmon_eV": 13.51, "interband_onset_eV": null, "reflectance_percent": {"450 nm": 47, "550 nm": 52, "633 nm": 50, "650 nm": 49}, "permittivity_at_633_nm": {"ε1": 5.0, "ε2": 20}, "dip_in_reflectance": {"wavelength_nm": 670, "reflectance_percent": 48}, "interband_ε2": {"0.5 eV": 37, "0.75 eV": 50, "1 eV": 40, "1.25 eV": 32, "1.5 eV": 20, "2 eV": 21, "3 eV": 13, "5 eV": 6.7}, "colour_CIELAB": {"L*": 77, "a*": -2, "b*": 4, "C*": 5}, "sunlight_absorbed_by_an_opaque_piece_percent": 46, "daylight_through_a_10_nm_film_percent": 24, "absorption_of_a_small_sphere_in_water_um2_per_um3": {"400 to 700 nm": 16, "700 to 1350 nm": 5.7}, "mean_interband_ε2_from_800_to_2500_nm": 37}, "structure": {"cell": {"a": 9.037}, "sites": [["Sc", "24g", 0, 0.1899, 0.3035], ["Ni", "12e", 0.1318, 0, 0.5], ["Te", "2a", 0, 0, 0]], "relaxed_in": "r²SCAN", "starting_structure": "a calculated one from the Alexandria database"}, "ground_state": {"method": "r²SCAN", "program": "dft", "energy_above_hull_meV_per_atom": 25, "magnetic_order": "none"}, "notes_on_the_results": {"notes": ["The mean ε₁ first rises through zero at 0.30 eV, but with an ε₂ of 51 that is too damped to count as a plasmon. The lowest zero that is sharp, or has little loss, is the plasmon at 13.51 eV.", "Up to 8 eV, the mean ε₂ of the transitions between bands has a local peak of 52 at 0.7 eV. It is already over 1 at 0.3 eV, the lowest energy that is looked at, so no onset is given. A clear window, in which it stays under 1 just above the plasmon, is looked for only where the plasmon lies under 5 eV.", "The absorption of a small sphere of it in water has no strong, clear peak between 0.5 and 5 eV, but rises to 78 μm² per μm³ by 5 eV. The sphere's plasmon needs ε₁ near −3.5 and a small ε₂."]}, "run_times": {"this_property": ["r²SCAN single point with independent-particle optics (19 atoms, 6×6×6 k-mesh, 326 bands, k·p interpolation between the k-points): 3.5 min on 4 vCPUs (AMD EPYC)."]}}